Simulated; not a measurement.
{"material": "amorphous Si oxynitride with 25% N", "nominal_atomic_percent": {"N": 16.0, "O": 48.0, "Si": 36.0}, "how_its_cells_were_made": "The learned potential PET-MAD-S 1.6 cooled 6 melts of about 100 atoms (starting temperature 4000 to 4400 K) at 89 to 96 K/ps, with its pressure corrected to DFT's, to 45% of their starting temperature, and then to 300 K in a few ps. VASP, in r²SCAN+rVV10 without spin, then relaxed each glass's atoms and volume at 0 K. Springs kept the hot anions from pairing. So fast a quench leaves more disorder than a real glass has, and the composition may really crystallise or unmix.", "cell": "Number 1 of 6. One cell's values scatter about the glass's.", "atoms_in_the_cell": {"N": 16, "O": 48, "Si": 36}, "structure": {"method": "A learned potential's quench, last relaxed in r²SCAN+rVV10 by our DFT code.", "cubic_cell_side_angstrom": 11.113, "positions_angstrom": {"N": [[9.59, 2.13, 6.76], [5.87, 9.35, 3.45], [3.18, 1.64, 6.48], [9.39, 3.37, 8.87], [5.52, 3.16, 6.07], [2.55, 10.73, 0.37], [1.1, 5.3, 4.24], [2.37, 7.69, 5.08], [10.86, 4.79, 6.7], [2.32, 3.54, 10.7], [9.5, 7.22, 9.15], [3.67, 10.51, 2.52], [3.89, 3.45, 8.56], [3.04, 4.62, 2.14], [5.34, 9.54, 0.53], [9.56, 9.42, 11.1]], "O": [[1.01, 7.3, 7.89], [3.46, 8.35, 7.41], [5.91, 5.07, 8.31], [10.64, 8.13, 5.11], [3.68, 2.92, 4.11], [7.09, 7.98, 1.05], [9.46, 10.03, 8.75], [8.53, 3.35, 0.38], [7.51, 5.49, 10.44], [7.28, 8.85, 9.64], [9.5, 8.19, 2.66], [10.39, 10.59, 2.16], [3.87, 9.87, 5.22], [6.16, 6.76, 3.27], [10.25, 0.84, 4.38], [2.94, 5.96, 10.32], [5.3, 7.75, 5.57], [7.87, 2.23, 4.77], [5.48, 7.08, 10.1], [3.82, 5.47, 4.54], [1.32, 6.43, 1.64], [9.06, 1.03, 10.41], [7.93, 7.97, 4.78], [1.27, 0.94, 2.68], [5.06, 0.84, 4.51], [0.52, 5.17, 9.21], [7.93, 5.31, 1.94], [7.28, 4.78, 4.45], [0.82, 3.74, 1.9], [5.06, 4.56, 10.69], [3.18, 2.0, 1.5], [9.64, 5.99, 4.31], [2.63, 0.99, 9.12], [0.98, 9.98, 4.09], [2.27, 5.44, 6.73], [10.2, 3.44, 4.46], [1.19, 9.52, 6.65], [0.77, 7.38, 10.59], [7.86, 4.07, 6.7], [6.74, 2.53, 8.36], [3.09, 8.11, 0.78], [0.98, 2.91, 8.3], [2.0, 9.49, 9.19], [5.55, 4.26, 2.73], [9.99, 5.58, 0.21], [0.34, 0.22, 10.04], [7.86, 10.23, 1.96], [10.99, 2.84, 10.77]], "Si": [[8.22, 2.88, 7.75], [7.06, 3.53, 5.4], [2.31, 3.33, 1.3], [2.93, 2.1, 7.99], [1.91, 8.67, 7.82], [2.59, 0.54, 1.83], [2.4, 5.97, 5.15], [8.92, 8.69, 9.59], [9.41, 7.6, 4.19], [10.67, 4.9, 4.93], [9.48, 2.09, 5.04], [1.0, 8.81, 5.19], [6.51, 9.35, 1.84], [3.82, 8.39, 5.82], [9.43, 2.59, 10.4], [3.59, 4.44, 10.03], [4.08, 4.3, 3.41], [9.93, 10.79, 10.12], [1.88, 10.92, 9.94], [1.44, 5.12, 2.57], [6.75, 5.29, 3.03], [6.35, 7.96, 4.34], [4.31, 2.07, 5.36], [3.7, 9.61, 1.0], [6.26, 8.33, 10.76], [0.9, 3.6, 9.84], [8.49, 4.97, 0.49], [5.49, 3.56, 7.78], [2.11, 6.94, 0.28], [4.63, 10.49, 3.93], [0.13, 0.04, 3.38], [9.31, 9.51, 1.66], [6.04, 5.58, 9.85], [10.57, 6.55, 10.14], [0.9, 5.74, 7.57], [10.57, 3.28, 7.55]]}}, "density": {"method": "The volume that VASP's r²SCAN+rVV10 gave after the learned potential's quench.", "known_error": "It was 4% from the measured density (root mean square) in 45 oxide glasses and dense films.", "g_per_cm3": 2.42}, "thermal_conductivity": {"method": "Calculated by the harmonic theory of Allen and Feldman, in r²SCAN+rVV10 without spin, by our plane-wave PAW DFT code. That relaxed the cell's atoms again at its volume, to 0.003 eV/Å, and found its force constants by perturbation theory, at 500 eV and Γ. They were interpolated to 4×4×4 wavevectors, with the long-ranged forces of the Born charges. A mode's diffusivity sums its couplings to the others by the heat flux, and we gave that sum's delta function a Gaussian's standard deviation of 1.6 meV, which is four spacings of the lower half of the modes. The modes have Bose–Einstein statistics, and the structure is frozen at every temperature. Anharmonicity, the long free paths of sound waves, any electrons' heat and a film's interfaces are left out.", "known_error": "It usually reads low, and it failed its check on films. For about 55 bulk oxide glasses at room temperature, it gave a median 0.8 of the measured value, and 0.65 to 1.1 for eight in ten. About a quarter of those were measured as diffusivities, which we multiplied by our own heat capacities. For 19 oxide and nitride films the median was 0.8 too, but that range was 0.5 to 1.6, and it predicted the changes between one laboratory's films no better than assuming none. In–Zn and In–Ga–Zn oxides read 0.45 to 0.75, and no oxide of Hf or Zr could be checked. Other temperatures are nearly unchecked, and the cold values can be much lower still, as Si₃N₄'s was at 100 K.", "at_300_k_w_per_m_k": 0.953, "along_x_y_and_z_at_300_k_w_per_m_k": [1.01, 0.943, 0.903], "by_temperature_w_per_m_k": {"100 K": 0.422, "150 K": 0.62, "200 K": 0.765, "250 K": 0.872, "300 K": 0.953, "400 K": 1.07, "500 K": 1.14, "600 K": 1.18}}, "dielectric_response": {"method": "Perturbation theory in r²SCAN+rVV10 by our DFT code, on a shifted 2×2×2 mesh, with the ions' part from the harmonic modes at Γ. One soft mode can dominate that part in a cell.", "known_error": "These weren't themselves checked against measurements. In 356 oxide cells both constants were a median 2% above those of a method in VASP, whose static constant erred by about 25% against measured oxides. That one was 1.6 to 1.8 times too high for five of nine films with much La or Zr, and only 0.4 to 0.6 of the four highest measured constants, those of Nb₂O₅, SrTa₂O₆, LaLuO₃ and a bismuth borate.", "electronic_dielectric_constant": 2.53, "static_dielectric_constant": 4.93, "mean_born_charges_e": {"N": -1.97, "O": -1.7, "Si": 3.14}}, "run_times": ["r²SCAN+rVV10 relaxation, perturbation theory with a field and Allen–Feldman sums in our DFT code (100 atoms): 361 s on 16 vCPUs (AMD EPYC)."]}